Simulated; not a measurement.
{"formula": "C20H20Cl2CoN4O10", "space_group": "P-1", "property": "band gap", "method": {"name": "HSE06, without phonons or spin–orbit coupling", "program": "dft", "known_error": "In our tests on 44 magnetic insulators of 3d metals, HSE06 missed the measured gap, mostly an edge of absorption, by 0.7 eV on average, and was usually too wide."}, "notes": ["The least direct gap is taken within one spin.", "Excitations within a partly filled d shell can absorb light far below this gap.", "Coordinates of k are in the reciprocal axes of the conventional cell.", "The remaining notes are on the crystal's structure and ground state.", "r²SCAN+rVV10 can choose the wrong magnetic order, or give one to a crystal that really has none."], "caution": "The crystal's structure or ground state is in some doubt; see the notes after the results.", "values": {"band_gap_eV": 3.51, "gap_type": "indirect, but nearly direct", "valence_top_at": "zone-boundary point k = (0.5, 0, −0.5)", "conduction_bottom_at": "zone-boundary point k = (0.5, 0, 0)", "least_direct_gap_eV": 3.53, "least_direct_gap_at": "zone-boundary point k = (0.5, 0, 0)"}, "structure": {"cell": {"a": 7.339, "b": 8.563, "c": 9.946, "alpha": 106.79, "beta": 94.82, "gamma": 107.31}, "sites": [["N", "2i", 0.0973, 0.7166, 0.2459], ["N", "2i", 0.1778, 0.191, 0.187], ["H", "2i", 0.0918, 0.0348, 0.3091], ["H", "2i", 0.129, 0.7957, 0.1142], ["H", "2i", 0.1251, 0.4904, 0.8969], ["H", "2i", 0.2014, 0.6512, 0.7298], ["H", "2i", 0.2543, 0.7718, 0.5875], ["H", "2i", 0.2597, 0.8472, 0.0021], ["H", "2i", 0.281, 0.3683, 0.0844], ["H", "2i", 0.3139, 0.9098, 0.4046], ["H", "2i", 0.3114, 0.2391, 0.5306], ["H", "2i", 0.4928, 0.4104, 0.7057], ["Co", "1a", 0, 0, 0], ["C", "2i", 0.0196, 0.5451, 0.4469], ["C", "2i", 0.0436, 0.4367, 0.7882], ["C", "2i", 0.0867, 0.5264, 0.6928], ["C", "2i", 0.1656, 0.7064, 0.4819], ["C", "2i", 0.1887, 0.1587, 0.3108], ["C", "2i", 0.1994, 0.7859, 0.3793], ["C", "2i", 0.2927, 0.3447, 0.1854], ["C", "2i", 0.3128, 0.2752, 0.435], ["C", "2i", 0.4213, 0.4683, 0.3047], ["C", "2i", 0.4339, 0.4355, 0.4345], ["O", "2i", 0.1319, 0.8326, 0.0257], ["O", "2i", 0.1872, 0.1117, 0.8697], ["O", "2i", 0.3701, 0.1073, 0.6863], ["O", "2i", 0.4026, 0.9493, 0.8415], ["O", "2i", 0.4728, 0.7433, 0.0722], ["Cl", "2i", 0.3746, 0.1062, 0.8313]], "relaxed_in": "r²SCAN+rVV10", "starting_structure": "a measured one from the Crystallography Open Database"}, "ground_state": {"method": "r²SCAN+rVV10", "program": "dft", "energy_above_hull_meV_per_atom": 506, "band_gap_eV": 1.38, "magnetic_order": "ferromagnetic", "kind_of_order_is_decided_in_this_method": false}, "notes_on_the_results": {"notes": ["Both edges belong to the minority spin.", "The remaining notes are on the crystal's structure and ground state.", "The magnetic order is undecided, since the lowest states are too close to rank with confidence. The spins lie 7.3 Å or more apart and hardly couple, so they would be paramagnetic at all but the lowest temperatures."]}, "run_times": {"this_property": ["HSE06 single point with band energies (57 atoms, 18 k-points, bands at 7 k-points, spin-polarised): 2.4 min on 32 vCPUs (AMD EPYC)."]}}